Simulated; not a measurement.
{"formula": "Li2PoO3", "space_group": "Cmme", "property": "relaxed structure and formation energy", "method": {"name": "r²SCAN+rVV10", "program": "our DFT code", "known_error": "On layered crystals in our tests, it missed measured formation enthalpies by 0.08 eV per atom and volumes by 1.9% on average."}, "notes": ["The values with spin–orbit coupling rest on a further run, with no atom moved. All the others leave it out. In our tests on six compounds, our DFT code and VASP differed by 0.01 eV per atom on average in the coupling's effect on the formation energy.", "The hull is built from a list of measured and predicted phases of these elements, in the same method. Most of those were relaxed by a learned potential and then loosely by DFT, which in a few left the potential's cell as it was.", "Without spin–orbit coupling, which lowers free atoms of Tl, Pb, Bi and Po, the cohesive energy is too high.", "The density takes Po's mass number as 209.", "A label such as O1 counts that element's sites, in the structure's order.", "The formation energy is relative to bcc Li, simple cubic Po and O₂ molecules.", "Nearly all the compounds of Po from which the hull is built are copies of like elements' compounds, so a missing competing phase is likelier than usual.", "Polonium has no stable isotope, so this crystal is radioactive."], "caution": "Some of these results are doubtful; see the notes after them.", "values": {"formation_energy_eV_per_atom": -1.653, "energy_above_hull_meV_per_atom": 20, "cohesive_energy_eV_per_atom": 4.03, "band_gap_eV": 2.94, "gap_is_direct": false, "least_direct_gap_eV": 3.36, "density_g_per_cm3": 5.12, "volume_Å3_per_atom": 14.64, "magnetic_order": "none", "formation_energy_with_spin_orbit_eV_per_atom": -1.56, "band_gap_with_spin_orbit_eV": 2.93, "least_direct_gap_with_spin_orbit_eV": 3.12, "dimensions_of_bonding": 2, "is_polar": false, "nearest_neighbours_Å": {"Li–O": 1.95, "Po–O": 1.97}, "neighbours": {"Li": "5 O at 1.95 to 2.18 Å", "Po": "4 O (2 at 1.97 and 2 at 2.17 Å) [PoO₄, all to one side, with angles of 87, 100 and 170°]", "O1": "2 Li at 2.03 Å and 2 Po at 2.17 Å", "O2": "4 Li (1 at 1.95, 1 at 1.97 and 2 at 2.18 Å) and 1 Po at 1.97 Å"}, "shortest_distances_of_other_pairs_Å": {"Li–Li": 2.58, "Li–Po": 3.05}, "lowest_mixture_of_other_formulas": [{"formula": "Li2Po2O5", "space_group": "P2_1/c", "share_of_atoms": 0.5, "formation_energy_eV_per_atom": -1.497, "structure_is_by_analogy": true}, {"formula": "Li4PoO4", "space_group": "P-1", "share_of_atoms": 0.5, "formation_energy_eV_per_atom": -1.768, "structure_is_by_analogy": true}], "energy_above_that_mixture_meV_per_atom": -21}, "structure": {"cell": {"a": 4.333, "b": 10.099, "c": 8.029}, "sites": [["Li", "8m", 0, 0.0918, 0.1119], ["Po", "4g", 0, 0.25, 0.7095], ["O", "4g", 0, 0.25, 0.2676], ["O", "8m", 0, 0.101, 0.8673]], "relaxed_in": "r²SCAN+rVV10", "before_relaxation": {"source": "a guess, made by putting other elements into another crystal's structure, with its cell estimated from like compounds, by learned potentials and a fit to DFT's volumes", "space_group": "C2/m", "cell": {"a": 5.091, "b": 9.357, "c": 7.615, "beta": 94.53}, "sites": [["Li", "8j", 0.1996, 0.1572, 0.1146], ["Po", "4i", 0.2655, 0, 0.7042], ["O", "4i", 0.3521, 0, 0.2445], ["O", "8j", 0.1756, 0.1538, 0.861]]}}, "notes_on_the_results": {"notes": ["DFT reaches this structure both by itself and after a learned potential has taken the relaxation's first steps. No distortion of lower symmetry was looked for, except any that an order of spins or orbitals brings, so the crystal may be unstable against one.", "The crystal's relaxation began in space group C2/m with 12 atoms in the primitive cell, and ended within 0.03 Å of the higher symmetry of space group Cmme.", "Through its 5 O, Li shares edges with 5 Li and 2 Po, and corners with 3 Li (Li–O–Li 104 to 170°) and 2 Po. Through its 4 O, Po shares edges with 4 Li, and corners with 4 Li and 2 Po (Po–O–Po 170°).", "The strongest bonds, judged by their lengths, form layers, and the shortest contact between those is Po–O at 3.55 Å.", "The crystal lies 20 meV per atom above another structure of this formula, one built by analogy with a form of Li₂TeO₃, in space group C2/c. That structure has a formation energy of −1.673 eV per atom and 12.7 Å³ per atom, and is listed with 24 atoms in its primitive cell. On its own mesh of k-points, that structure's gap is 3.5 eV in r²SCAN+rVV10.", "No moments survive from a start with parallel spins.", "The band gap is indirect, from a point near k = (0.28, 0, 0) to the zone-boundary point k = (0, 1, 0). The least direct gap lies at a point near k = (0.33, 1, 0). Here k is in the reciprocal axes of the conventional cell.", "Spin–orbit coupling narrows the gap in r²SCAN+rVV10 little, if at all. In our tests on such compounds of Pb, Bi or Po, that gap was typically 20 to 30% narrower than HSE06's, which may itself be too wide."]}, "run_times": {"relaxation_and_ground_state": ["The learned potential PET-MAD, first guess at the structure, which DFT may not use (12 atoms): 20 s on 4 vCPUs (AMD EPYC).", "Our DFT code, r²SCAN+rVV10 single point, 3 runs (12 atoms): from 22 s (45 k-points) to 86 s (75 k-points, spin-polarised) on 4 vCPUs (Intel Xeon), summing to 2.8 min.", "Our DFT code, r²SCAN+rVV10 relaxation, unconverged (12 atoms, 75 k-points, 30 steps): 84 s on 16 vCPUs (AMD EPYC).", "Our DFT code, r²SCAN+rVV10 relaxation, 4 runs (12 atoms): from 15 s (75 k-points, 2 steps) to 75 s (45 k-points, 28 steps) on 16 vCPUs (Intel Xeon), summing to 2.4 min.", "Our DFT code, r²SCAN+rVV10 single point with band energies (12 atoms, 75 k-points, bands at 114 k-points): 15 s on 16 vCPUs (Intel Xeon).", "Our DFT code, r²SCAN+rVV10 single point with band energies, 2 runs (12 atoms, 75 k-points): 28 s (bands at 15 k-points) and 31 s (bands at 42 k-points) on 4 vCPUs (Intel Xeon).", "Our DFT code, r²SCAN+rVV10+SOC single point with band energies (12 atoms, 45 k-points, bands at 14 k-points): 26 s on 16 vCPUs (Intel Xeon).", "Together these used 88 vCPU-minutes."]}}